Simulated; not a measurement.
{"material": "Pm-3m ScPt(110) on Pm-3m MgAu(110)", "family": "joints between two conductors", "design": {"substrate": "MgAu", "film": "ScPt", "fit": 1}, "method": "One abrupt interface between two stoichiometric slabs in vacuum, at 0 K, with the film strained to the substrate. Indices are on the axes of each space group's standard setting. Each crystal was relaxed beforehand in r²SCAN+rVV10 in VASP. The learned potential PET-MAD ranked its faces and endings, and with D3 chose the arrangement, and but for magnetic metals and some other magnets set the film's thinning and inner displacements and each slab's far face, which DFT holds as they are. r²SCAN+rVV10 in our DFT code (PAW, 480 eV, dipole correction) relaxed up to 6 Å on each side of the interface, and the same atoms of each slab alone, for up to three pairs of endings. The values are those of the pair with the highest work of separation less the cost of its two cuts, which is the potential's less what the bare slabs gain in DFT.", "check_against_measurements": {"summary": "The works were compared with published values for 30 pairs. The 6 pairs of solid elements, whose values rest on estimated surface energies, were 0.27 J/m² off (root mean square), but the 24 of a metal on a carbide, nitride or boride, mostly measured as liquid drops and then raised by 28% (the median by which the solid metals' calculated surface energies exceed their liquids' measured surface tensions), were 1.3 J/m² too high on average, and their differences hardly beat predicting none (1.15 against 1.26 J/m²). The work functions of 41 faces, nearly all of elements, were 0.31 eV off, and 0.11 eV too low on average. Works between other compounds, and the distance, are unchecked. About a fifth of the library was added after this comparison: most of its magnets, ordered alloys and semimetals, every crystal of over 24 atoms, and those with Pr, Nd or a noble gas.", "properties": {"work of separation": {"bar": "missed, with an error in a change of 1.18 J/m², against a bar of 0.45 and 1.44 for predicting no change", "least_change_taken_as_resolved": "1.45 J/m²"}, "contact potential": {"bar": "missed, with an error in a change of 0.41 eV, against a bar of 0.30 and 0.82 for predicting no change", "least_change_taken_as_resolved": "0.45 eV"}}}, "warnings": ["Nothing tests how far the two crystals would react in time, or whether this interface could be grown. Other faces, endings or oxygen contents can give very different values."], "substrate": {"formula": "MgAu", "space_group": "Pm-3m", "lattice_lengths_A": [3.253, 3.253, 3.253], "face": "(110)", "cells_in_the_ending": 1, "outer_planes_before_relaxing": "MgAu, MgAu at 2.3 Å", "on_the_relaxed_bare_face": "each element's outermost atom lies at a depth of 0.0 Å for Mg and 0.2 Å for Au", "bare_work_function_eV": 4.16}, "film": {"formula": "ScPt", "space_group": "Pm-3m", "lattice_lengths_A": [3.282, 3.282, 3.282], "face": "(110)", "cells_in_the_ending": 1, "outer_planes_before_relaxing": "ScPt, ScPt at 2.3 Å", "on_the_relaxed_bare_face": "each element's outermost atom lies at a depth of 0.0 Å for Sc and 0.3 Å for Pt", "note": "The lattice lengths are the unstrained crystal's, and the bare levels the strained film's.", "bare_work_function_eV": 3.71}, "fit": "2 cells of ScPt(110) on 2 of MgAu(110), with [1-1-1] along [1-11], in 29.9 Å² and 40 atoms; the film is strained by −0.9% and −0.9% in the plane and +1.0% along its normal", "values": {"work_of_separation_J_per_m2": 2.53, "shortest_distance_across_A": 2.86, "contact_potential_eV": -0.44}, "standard_errors": {}, "definitions": {"work_of_separation_J_per_m2": "The energy to part the interface into two relaxed slabs, with the film still strained.", "shortest_distance_across_A": "The shortest distance between an atom of the substrate and one of the film.", "contact_potential_eV": "The film's work function less the substrate's, on the bare faces that join."}, "search": ["the learned potential PET-MAD, with D3's dispersion, relaxed 32 placings, and has a work of separation of 2.77 J/m² for this one", "MgAu ends, before relaxing and in one cell of its face, in MgAu, MgAu at 2.3 Å", "ScPt ends, before relaxing and in one cell of its face, in ScPt, ScPt at 2.3 Å"], "other_endings": [], "bonding": "shortest distance across 2.86 Å (Pt–Mg, the film's atom first); contacts within 1.17 times their covalent radii and 0.7 Å of both atoms' shortest: Pt–Mg 13.4 per nm² at 2.86 Å, Sc–Au 13.4 per nm² at 2.87–2.88 Å, Sc–Mg 13.4 per nm² at 3.23 Å", "structure": {"cell_A": [[3.253, 4.601, 0.0], [-3.253, 4.601, 0.0], [0.0, 0.0, 34.56]], "symbols": "Mg Au Mg Au Mg Au Mg Au Mg Au Mg Au Mg Au Mg Au Mg Au Mg Au Sc Pt Sc Pt Sc Pt Sc Pt Sc Pt Sc Pt Sc Pt Sc Pt Sc Pt Sc Pt", "substrate_atoms": 20, "positions_from_the_learned_potential_A": [[3.25, 4.6, 6.83], [-1.63, 6.9, 7.0], [-0.0, 2.3, 9.19], [-1.63, 4.6, 9.19], [0.0, 0.0, 11.49], [1.63, 2.3, 11.49], [0.0, 2.3, 13.76], [-1.63, 4.59, 13.81], [-3.25, 4.6, 16.16], [1.63, 2.3, 16.05], [-0.0, 4.6, 6.83], [1.63, 6.9, 7.0], [-0.0, 6.9, 9.19], [1.62, 4.6, 9.19], [0.0, 4.6, 11.49], [1.63, 6.9, 11.49], [0.0, 6.9, 13.76], [1.63, 4.6, 13.8], [0.0, 4.6, 16.16], [-1.62, 2.3, 16.04], [0.01, 2.32, 27.73], [-1.62, 4.62, 27.45], [0.0, 4.62, 25.35], [-1.63, 2.32, 25.4], [0.0, 2.33, 23.04], [-1.62, 4.63, 23.04], [0.0, 4.6, 20.74], [1.63, 6.9, 20.7], [-0.0, 2.29, 18.41], [-1.62, 4.61, 18.52], [0.01, 6.92, 27.73], [1.63, 4.62, 27.45], [0.0, 0.02, 25.35], [1.63, 2.32, 25.4], [0.0, 6.93, 23.04], [1.63, 4.63, 23.04], [-3.25, 4.6, 20.74], [-1.62, 6.89, 20.7], [0.01, 6.9, 18.41], [1.63, 4.59, 18.51]], "relaxed_positions_A": [[3.25, 4.6, 6.83], [-1.63, 6.9, 7.0], [-0.0, 2.3, 9.19], [-1.63, 4.6, 9.19], [0.0, 0.0, 11.49], [1.63, 2.3, 11.49], [0.0, 2.3, 13.76], [-1.63, 4.6, 13.81], [-3.25, 4.6, 16.14], [1.63, 2.3, 16.04], [-0.0, 4.6, 6.83], [1.63, 6.9, 7.0], [-0.0, 6.9, 9.19], [1.62, 4.6, 9.19], [0.0, 4.6, 11.49], [1.63, 6.9, 11.49], [0.0, 6.9, 13.76], [1.63, 4.6, 13.81], [0.0, 4.6, 16.14], [-1.63, 2.3, 16.04], [0.0, 2.3, 27.77], [-1.62, 4.6, 27.5], [0.0, 4.6, 25.39], [-1.63, 2.3, 25.44], [0.0, 2.31, 23.09], [-1.62, 4.61, 23.09], [0.0, 4.6, 20.75], [1.63, 6.9, 20.74], [0.0, 2.3, 18.41], [-1.63, 4.6, 18.49], [0.0, 6.9, 27.77], [1.63, 4.6, 27.5], [0.0, 0.0, 25.39], [1.63, 2.3, 25.44], [0.0, 6.91, 23.09], [1.63, 4.61, 23.09], [-3.25, 4.6, 20.75], [-1.63, 6.9, 20.74], [0.0, 6.9, 18.41], [1.63, 4.6, 18.49]], "largest_force_eV_per_A": 0.009}, "run_times": ["structure search with the learned potential PET-MAD and D3 (40 atoms): 65 s on 16 vCPUs (AMD EPYC).", "r²SCAN+rVV10 relaxation of a slab in our DFT code, 3 runs (20 to 40 atoms): 19 to 57 s each on 16 vCPUs (AMD EPYC).", "r²SCAN+rVV10 single point of a slab in our DFT code, 3 runs (20 to 40 atoms): 11 to 61 s each on 16 vCPUs (AMD EPYC, Intel Xeon)."]}